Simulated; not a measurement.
{"property": "migration barrier of a dopant or an impurity", "host": "Y3Al5O12", "host_structure": "garnet", "guest": "Cr", "defect": "interstitial Cr", "charge": 3, "unpaired_electrons": 3, "choice_of_charge": "A rough first look in r²SCAN tried the charges +3, +2, +1 and 0. This one was taken as the lowest of those over part of the gap. It needn't be the stable one at a given Fermi level.", "definition": "The highest point of the lowest path that was found on which the guest can travel without end in at least one direction, counted from the defect's lowest form (a form is a relaxed local minimum), at a fixed charge and spin. As for diffusion in equilibrium, the path needn't pass through that form, though a guest that starts there has to get out of it first. The guest may take a host atom's site while that atom stays beside it (within 3.3 Å for the lowest form, unless the path has a lower one, and about 4.7 Å on the way, or 0.3 Å more in the larger cell). It leaves out the energy to form the defect, and any trapping at others.", "method": "Plane-wave PAW DFT in our DFT code, on the host's r²SCAN lattice, with the supercell fixed and all atoms free. Forms were relaxed from many starts and joined by climbing-image elastic bands, in r²SCAN at 420 eV, in 80 sites with one mean-value k-point. The search then went on from its low forms and hops in 320 sites with the Γ point. In all it took 278 relaxations and 231 bands in r²SCAN. r²SCAN's barrier is from single points on the deciding structures, at 520 eV with one mean-value k-point. HSE06's adds to each of those the change from r²SCAN to HSE06 in the 80-site cell, where both relaxed the forms and the bands. HSE06 had no search of its own. The number of unpaired electrons was held, and a path on which it changes could be lower. A charged cell has a uniform background, and no correction, which would nearly cancel in a barrier. There is no zero-point, thermal, spin–orbit or added dispersion term.", "known_errors": "Against measured barriers of interstitials, r²SCAN missed 13 in covalent semiconductors, mostly silicon, by 0.11 eV on average (at worst 0.75 too low); 5 of H, Li and He in TiO₂, SnO₂ and In₂O₃ by 0.42 eV on average (at worst 1.15 too low); and 10 loosely measured ones, most in nitrides, by 0.43 eV on average (at worst 1.15 too low). HSE06 did about as well. None was of a halogen or in HfO₂, ZrO₂ or Al₂O₃, and a measured barrier can include trapping or be along a harder direction. The search can miss a lower form or path. A second one, with other random starts and twice the effort, moved 3 of 97 barriers by over 0.1 eV. VASP, on the same structures, came within 0.02 eV of 18 r²SCAN barriers of closed-shell defects in hosts with a gap, on average, and 0.11 at worst.", "migration_barrier_eV": {"r2SCAN": 1.42, "HSE06": 1.49}, "r2SCAN_barrier_is_for_travel": "in all three dimensions", "directions": {"about": "These are r²SCAN's as relaxed, and those by extent count from form A. Directions and planes are in the conventional cell, and stand for their equivalents, which together may span more dimensions than one path does. All but the lowest had a lighter search, and so are upper bounds.", "r2SCAN_barriers_by_extent_of_travel_eV": {"in all three dimensions": 1.41}, "if_it_never_rests_on_a_host_site": {"r2SCAN_barrier_eV": 1.26, "from_a_form_whose_r2SCAN_energy_is_eV": 0.15, "which_is": "Cr between the sites. Nearest to the guest are 5 O at 1.82 to 2.11 Å."}}, "path": {"about": "Structures and energies here are r²SCAN's as relaxed, before the final single points, and energies count from form A. A letter stands for all of a form's copies by symmetry, and a hop may be taken either way. Up to five of the lowest forms are listed, with those on the path. Other atoms than those named may lie well off their sites.", "forms": {"A": {"r2SCAN_energy_eV": 0.0, "is": "Cr on a site of Al, with a displaced Al atom 2.9 Å from it. Nearest to the guest are 6 O at 1.94 to 2.10 Å."}, "B": {"r2SCAN_energy_eV": 0.02, "is": "Cr on a site of Al, with a displaced Al atom 2.8 Å from it. Nearest to the guest are 6 O at 1.94 to 2.03 Å."}, "C": {"r2SCAN_energy_eV": 0.15, "is": "Cr between the sites. Nearest to the guest are 5 O at 1.82 to 2.11 Å."}, "D": {"r2SCAN_energy_eV": 0.5, "is": "Cr between the sites. Nearest to the guest are 6 O at 1.89 to 2.14 Å and 1 Al at 2.35 Å."}, "E": {"r2SCAN_energy_eV": 0.52, "is": "Cr on a site of Al, with a displaced Al atom 3.0 Å from it. Nearest to the guest are 6 O at 1.94 to 2.03 Å."}, "F": {"r2SCAN_energy_eV": 1.11, "is": "Cr between the sites, with a displaced Al atom 2.5 Å from it. Nearest to the guest are 5 O at 1.81 to 2.19 Å."}}, "hops": [{"hop": 1, "between": ["C", "F"], "largest_moves": "Cr by 1.2 Å", "r2SCAN_energies_along_it_eV": [0.15, 0.35, 0.88, 1.03, 1.17, 1.11]}, {"hop": 2, "between": ["D", "F"], "largest_moves": "Cr by 1.2 Å", "r2SCAN_energies_along_it_eV": [0.5, 0.83, 1.41, 1.2, 1.11], "is_the_highest": true, "its_moments_or_occupations_change_on_the_way": true}, {"hop": 3, "between": ["D", "C"], "largest_moves": "Al by 1.6 Å", "r2SCAN_energies_along_it_eV": [0.5, 0.92, 0.76, 0.73, 0.22, 0.15]}, {"hop": 4, "between": ["C", "C"], "largest_moves": "Al by 1.1 Å, Al by 1.1 Å and Cr by 0.7 Å", "r2SCAN_energies_along_it_eV": [0.15, 0.31, 0.31, 0.42, 0.19, 0.15]}], "a_sequence_of_hops_that_repeats": [1, 2, 3, 1, 2, 3, 4], "at_the_highest_saddle": "Nearest to the guest are 2 O at 1.75 to 1.84 Å and 2 O at 2.08 to 2.11 Å.", "r2SCAN_top_of_the_lowest_path_found_that_passes_through_A_as_relaxed_eV": 2.11}, "r2SCAN_as_relaxed_by_sites_in_the_supercell_eV": {"80": 1.31, "320": 1.41, "80, for the larger cell's form and saddle": 1.31}, "structures": {"about": "The cells are the host's r²SCAN ones. The atoms are those within 4.5 Å of the guest, in Å from it, as r²SCAN relaxed them. The saddle needn't lie beside the lowest form.", "space_group": "Ia-3d (230)", "conventional_cell_ang": [[12.009, 0.0, 0.0], [0.0, 12.009, 0.0], [0.0, 0.0, 12.009]], "supercell_ang": [[12.009, 12.009, 0.0], [12.009, -12.009, 0.0], [-12.009, 0.0, -12.009]], "lowest_form": ["Cr 0.00 0.00 0.00", "O -0.36 -0.62 1.81", "O -1.78 -0.35 -0.70", "O -0.59 1.87 0.27", "O 0.67 -1.84 -0.40", "O 0.67 0.59 -1.80", "O 1.98 0.49 0.53", "Al 2.38 1.12 -1.22", "Al -3.00 -1.49 -0.06", "Al -1.52 0.02 2.98", "Y 1.45 -0.06 3.04", "Al 0.02 3.05 1.45", "Y -3.01 1.53 -0.06", "Y -0.01 -3.05 1.46", "Al 0.01 -3.02 -1.56", "Y -1.52 0.01 -3.07", "Y 3.02 -1.66 -0.06", "Al 1.52 -0.19 -3.19", "Y -0.07 3.20 -1.57", "O -2.37 -2.61 1.16", "O -2.62 1.23 2.33", "O 1.24 2.44 2.57", "O -1.19 -2.37 -2.68", "O 2.67 -1.27 -2.43", "O 2.30 2.82 -1.32", "Al 3.66 1.12 1.06", "O 4.05 0.48 -0.67", "O -4.19 -0.35 0.54", "O -0.37 0.63 4.18", "O 3.34 -1.27 2.29", "O 1.22 -2.41 3.32", "O -0.60 -4.22 -0.43", "O -1.18 2.37 -3.40", "O -3.36 1.23 -2.45", "O 0.60 4.29 0.34", "O 2.41 -3.43 1.15", "O -2.41 3.41 -1.28", "O 0.33 -0.64 -4.31", "O 2.65 1.17 -3.27"], "highest_saddle": ["Cr 0.00 0.00 0.00", "O 0.90 0.63 -1.37", "O -1.58 0.47 0.83", "O -0.13 -2.04 0.39", "O 0.73 1.67 1.07", "O -1.24 -1.15 -1.62", "Al -0.91 2.19 0.87", "O 2.30 -1.08 0.33", "Al 1.21 -1.75 1.54", "O 0.55 -0.51 2.61", "Al -2.02 -1.88 -0.03", "Y 1.34 -1.87 -1.65", "Y 2.69 1.39 -0.10", "O -1.62 2.65 -0.64", "Al 1.17 1.26 3.01", "Al -1.87 -0.16 -2.98", "Al 1.15 1.31 -3.11", "O -2.48 -2.04 1.75", "Y -1.98 -0.21 3.09", "Y -3.49 1.32 -0.14", "O -0.66 0.94 -3.62", "O -3.66 -1.10 -0.39", "O 2.92 0.95 2.36", "O 1.77 -0.53 -3.44", "O -0.69 1.64 3.55", "O -3.11 0.97 -2.41", "O 0.51 3.08 -2.66", "O 2.93 1.69 -2.46", "O -2.22 -3.55 -0.65", "O -1.23 3.68 1.79", "O 1.76 -2.96 2.63", "O -3.14 1.73 2.43", "O 2.34 3.71 -0.39", "Al 4.17 -1.68 -0.01"]}, "warnings_in_any_run_including_those_set_aside": {"cutoff_below_recommended": "The cutoff of 420 eV is below the recommended 500 eV.", "changed_orbitals": "An atom's p, d or f electrons moved to other orbitals or atoms between two SCF runs.", "changed_spin": "The magnetic moment of an atom or the cell changed by 0.3 Bohr magnetons between two SCF runs.", "neb_electronic_states": "The barrier may be based on energies from two different electronic states.", "neb_end_point": "The first end point is at least 0.700 eV higher than another geometry on the same side of the energy maximum, so the barrier from this end point is underestimated.", "band_order_not_read": "Two electronic states cross at the path's highest point."}, "run_times": ["a first look at one charge, with several r²SCAN relaxations side by side, in our DFT code (81 atoms): 315 s on 16 vCPUs (AMD EPYC).", "a stretch of the search, which is many r²SCAN relaxations and elastic bands, in our DFT code, 11 runs (81 to 321 atoms): 1,484 to 7,205 s each on 16 vCPUs (AMD EPYC).", "r²SCAN single point, in our DFT code, 4 runs (81 atoms): 14 to 30 s each on 16 vCPUs (AMD EPYC).", "r²SCAN single point, at the higher cutoff and on the finer mesh, in our DFT code, 6 runs (321 atoms): 128 to 246 s each on 16 vCPUs (AMD EPYC).", "relaxations in r²SCAN and then in HSE06, in our DFT code, 3 runs (81 atoms): 125 to 132 s each on 16 vCPUs (AMD EPYC).", "elastic bands in r²SCAN and then in HSE06, with their ends' relaxations, in our DFT code, 3 runs (81 atoms): 633 to 962 s each on 16 vCPUs (AMD EPYC).", "HSE06 single point, in our DFT code (81 atoms): 101 s on 16 vCPUs (AMD EPYC)."]}